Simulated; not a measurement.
{"formula": "GaV4S8", "space_group": "F-43m", "property": "relaxed structure and ground state", "method": {"name": "vdW-DF2", "program": "VASP 6.6.1", "in_general": "The crystal is relaxed with density functional theory in VASP, a plane-wave PAW code, using vdW-DF2, a nonlocal van der Waals functional, with spin. DFT starts from a learned potential's guess (PET-MAD or PET-OMat) where that lies near the starting structure, and from the starting structure too where the guess goes far. A few collinear magnetic orders are tried wherever a moment survives, and the relaxation keeps the starting symmetry unless such an order lowers it. All this is at 0 K, for perfectly ordered crystals, without zero-point energy, spin–orbit coupling or a Hubbard U. VASP gives the energies, forces and stresses, and our own optimiser moves the atoms and the cell, with the stress corrected for the finite cutoff.", "caveats": ["This functional's exchange is a GGA's, which makes a magnetic insulator's gap far too narrow, or closes it. In our test rev-vdW-DF2 gave NiCl₂ 1.0 eV, where HSE06 gave 4.2.", "The ground state's runs didn't search the filling of the open d or f shell, so a state of lower energy, perhaps with a gap, may have been missed."]}, "notes": ["This functional's exchange is a GGA's, which makes a magnetic insulator's gap far too narrow, or closes it. In our test rev-vdW-DF2 gave NiCl₂ 1.0 eV, where HSE06 gave 4.2."], "structure": {"cell": {"a": 10.007}, "sites": [["Ga", "4a", 0, 0, 0], ["V", "16e", 0.3936, 0.3936, 0.3936], ["S", "16e", 0.1359, 0.1359, 0.1359], ["S", "16e", 0.6267, 0.6267, 0.6267]], "relaxed_in": "vdW-DF2", "starting_structure": "a measured one from the Crystallography Open Database", "before_relaxation": {"space_group": "F-43m", "cell": {"a": 9.661}, "sites": [["Ga", "4a", 0, 0, 0], ["V", "16e", 0.394, 0.394, 0.394], ["S", "16e", 0.1358, 0.1358, 0.1358], ["S", "16e", 0.6293, 0.6293, 0.6293]]}}, "values": {"volume_Å3_per_atom": 19.27, "density_g_per_cm3": 3.51, "formation_energy_eV_per_atom": -0.998, "band_gap_eV": 0.0, "magnetic_order": "ferromagnetic", "net_spin_moment_μB_per_formula_unit": 5.0, "largest_atomic_spin_moment_μB": 1.12}, "measured": ["Measured at an unlisted temperature: a = 9.661 Å (Pocha et al., Chemistry of Materials 12, 2882, 2000; COD 4002263). The relaxed volume is 11.1% larger. In the measured cell, the relaxed fractional coordinates put every atom within 0.05 Å of its measured place."], "notes_on_the_results": {"notes": ["Relaxed GaV₄S₈: space group F-43m, 13 atoms in the primitive cell, 19.27 Å³ per atom, 3.51 g/cm³", "Neighbours: Ga has 4 S at 2.36 Å [GaS₄ tetrahedron]. V has 6 S (3 at 2.35 and 3 at 2.61 Å) and 3 V at 3.01 Å [VS₆ octahedron, uneven bonds, angles 76 to 99°]. S1 has 1 Ga at 2.36 Å and 3 V at 2.61 Å. S2 has 3 V at 2.35 Å.", "Formation energy: −0.998 eV per atom, from α-Ga (space group Cmce), bcc V (space group Im-3m) and orthorhombic S₈ (space group Fddd).", "Magnetism: ferromagnetic, with a net moment of 5.00 μB per formula unit (μ₀M = 0.233 T). The moments within atomic spheres, whose radii are about 0.4 of each atom's shortest bond and so grow with it, are V 1.12, S1 −0.03, S2 −0.06 μB.", "This is the lowest state found from seven collinear starts. On the structure relaxed from parallel spins, rougher runs with fewer k-points give the states these energies in meV per V, by the share of V–V pairs that are opposed: parallel, 0; none at 3.01 Å, half at 4.06 Å and half at 6.15 Å, +8.9; none at 3.01 Å, 2/3 at 4.06 Å and 2/3 at 6.15 Å, +11.2; 2/3 at 3.01 Å, none at 4.06 Å and 2/3 at 6.15 Å, +55. With each relaxed and with the full k-points, the best other state lies 7.5 meV per V higher. The list leaves out further states, from +59 up.", "The V ions lie on a symmetry axis with their d level partly filled, and no run started from a Jahn–Teller distortion that alternates from ion to ion. So vdW-DF2 could have missed a gap that needs such a distortion, or an order of the orbitals or charges.", "Band gap (vdW-DF2): none, so it is a metal. The density of states at the Fermi level, averaged over about 0.1 eV, is 0.34 per eV per atom. Its spin polarisation is 100%, in favour of the minority spin. It is a half-metal: the majority spin has a gap of 0.83 eV, with the Fermi level 0.42 eV above the gap's lower edge."]}, "run_times": {"this_calculation": ["VASP, vdW-DF2 single point, 6 runs (13 atoms): from 38 s (3×3×3 k-mesh, spin-polarised, light settings) to 2.9 min (6×6×6 k-mesh, spin-polarised) on 16 vCPUs, summing to 9.4 min.", "VASP, vdW-DF2 single point, 5 runs (26 atoms, spin-polarised): from 3.0 min (64 k-points, light settings) to 7.0 min (108 k-points) on 32 vCPUs, summing to 25 min.", "The learned potential PET-OMat, finite-difference Hessian to precondition DFT's relaxation, 4 runs: from 13 s (13 atoms) to 15 s (26 atoms) on 4 vCPUs (AMD EPYC), summing to 57 s.", "VASP, vdW-DF2 relaxation, 3 runs (13 atoms, 5×5×5 k-mesh, 4 steps): from 3.0 min to 7.0 min (spin-polarised) on 16 vCPUs, summing to 16 min.", "VASP, vdW-DF2 relaxation (26 atoms, 49 k-points, spin-polarised, 4 steps): 19 min on 32 vCPUs (Intel Xeon).", "VASP, vdW-DF2 single point with band energies (13 atoms, 6×6×6 k-mesh, bands at 73 k-points, spin-polarised): 8.3 min on 16 vCPUs (AMD EPYC).", "Together these used 33 vCPU-hours."]}}